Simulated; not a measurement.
{"formula": "In2Se3", "space_group": "P6_1", "property": "Seebeck coefficient against doping and temperature", "of": {"carriers": "holes"}, "method": {"name": "Boltzmann equation at a constant relaxation time, on HSE06's bands with spin–orbit coupling, as our own script fitted them to its levels and r²SCAN's", "program": "The DFT code and BoltzTraP2 26.3.1", "known_error": "In our only tests with gaps over 1 eV in r²SCAN, on three oxides and TiCoSb, whose gaps reach 2.2 eV, it fell short of all 14 measured coefficients, typically by a third. Our checks add no k-points between the lines that a note describes, so a value can occasionally be off by several times what they show, above all where many bands cross near an edge, as in a supercell."}, "notes": ["Each mass is that of one parabolic band with as many holes and the same conductivity or Seebeck coefficient.", "The values without an axis are for grains of all orientations side by side.", "While one sign of carrier conducts, the coefficient depends on how the relaxation time changes with energy, and not on its length. The second set of values has scattering in proportion to the density of states, which in doped crystals missed measurements by more, nearly always falling short, and sometimes had the wrong sign.", "Doping only moves the Fermi level in the static crystal's bands, which is crude at 10²¹ per cm³. Phonon drag and polarons are left out, and whether the crystal can be so doped or so heated isn't calculated.", "The remaining notes are on the crystal's structure and ground state.", "The gap in r²SCAN+rVV10 is typically 20 to 30% too narrow, by our tests."], "structure": {"cell": {"a": 7.192, "c": 19.346}, "sites": [["In", "6a", 0.0096, 0.3109, 0], ["In", "6a", 0.0167, 0.6717, 0.1389], ["Se", "6a", 0.0305, 0.6643, 0.3514], ["Se", "6a", 0.0418, 0.6946, 0.0029], ["Se", "6a", 0.0748, 0.346, 0.1462]], "relaxed_in": "r²SCAN+rVV10", "starting_structure": "a measured one from the Crystallography Open Database"}, "values": {"net_doping_per_cm3": [1e+18, 1e+19, 1e+20, 1e+21], "seebeck_coefficient_microvolt_per_K": {"300 K": [541, 347, 177, 60], "600 K": [659, 462, 270, 101], "900 K": [713, 515, 319, 134]}, "seebeck_coefficient_with_scattering_by_density_of_states_microvolt_per_K": {"300 K": [449, 256, 104, 18], "600 K": [573, 376, 190, 41], "900 K": [638, 440, 246, 71]}, "seebeck_coefficient_by_axis_microvolt_per_K": {"a": {"300 K": [564, 368, 186, 57], "600 K": [660, 462, 268, 96], "900 K": [709, 511, 314, 128]}, "c": {"300 K": [null, null, null, null], "600 K": [null, null, null, null], "900 K": [null, null, null, null]}}, "conductivity_over_relaxation_time_1e18_per_ohm_m_s": {"300 K": [0.015, 0.15, 1.3, 10], "600 K": [0.011, 0.11, 1.1, 8.6], "900 K": [0.0088, 0.088, 0.85, 6.9]}, "conductivity_over_relaxation_time_by_axis_1e18_per_ohm_m_s": {"a": {"300 K": [0.016, 0.16, 1.5, 11], "600 K": [0.013, 0.13, 1.3, 9.6], "900 K": [0.0099, 0.099, 0.96, 7.5]}, "c": {"300 K": [null, null, null, null], "600 K": [null, null, null, null], "900 K": [null, null, null, null]}}, "undoped_seebeck_coefficient_microvolt_per_K": {"900 K": -947}, "undoped_seebeck_coefficient_with_scattering_by_density_of_states_microvolt_per_K": {"900 K": -1020}, "undoped_seebeck_coefficient_by_axis_microvolt_per_K": {"a": {"900 K": -940}, "c": {"900 K": -965}}, "undoped_conductivity_over_relaxation_time_1e18_per_ohm_m_s": {"900 K": 5.9e-05}, "undoped_conductivity_over_relaxation_time_by_axis_1e18_per_ohm_m_s": {"a": {"900 K": 6.2e-05}, "c": {"900 K": 5.1e-05}}, "undoped_carriers_of_each_sign_per_cm3": {"900 K": 370000000000000.0}, "fermi_level_below_the_valence_band_top_eV": {"300 K": [-0.1, -0.04, 0.04, 0.18], "600 K": [-0.26, -0.14, -0.02, 0.15], "900 K": [-0.46, -0.28, -0.1, 0.11]}, "conductivity_mass_in_electron_masses": {"300 K": [1.8, 1.9, 2.2, 2.7], "600 K": [2.5, 2.5, 2.6, 3.3], "900 K": [3.2, 3.2, 3.3, 4.1]}, "seebeck_mass_in_electron_masses": {"300 K": [1.5, 1.5, 1.7, 2.0], "600 K": [1.8, 1.8, 1.9, 1.8], "900 K": [1.8, 1.8, 1.8, 1.7]}, "highest_power_factor_over_relaxation_time_1e10_W_per_m_K2_s": {"300 K": 5.1, "600 K": 11, "900 K": 14}, "doping_at_that_power_factor_per_cm3": {"300 K": 4e+20, "600 K": 4e+20, "900 K": 5e+20}, "seebeck_coefficient_at_that_power_factor_microvolt_per_K": {"300 K": 99, "600 K": 160, "900 K": 181}, "with_a_coefficient_of_at_least_100_microvolt_per_K": {"highest_power_factor_over_relaxation_time_1e10_W_per_m_K2_s": {"300 K": 5.1}, "doping_at_that_power_factor_per_cm3": {"300 K": 4e+20}, "seebeck_coefficient_at_that_power_factor_microvolt_per_K": {"300 K": 101}}, "gap_of_these_bands_eV": 1.86}, "ground_state": {"method": "r²SCAN+rVV10", "program": "dft", "energy_above_hull_meV_per_atom": 0, "magnetic_order": "none"}, "notes_on_the_results": {"notes": ["The bands are r²SCAN's, corrected by a fit to HSE06's own levels at 32 k-points. Near the edges the fit misses a point that is left out of it by about 4 meV, on average.", "The bands have a gap of 1.86 eV, against a gap of 1.47 eV in r²SCAN with spin–orbit coupling.", "The sums count the calculated bands' states within 1.2 eV of the band edges, with BoltzTraP2's limit on the Fermi function's argument (fd._FD_XMAX) set to 60. For the second set, our script finds the mean squared velocity at each energy in bins of 0.005 meV, on up to eight randomly shifted k-meshes.", "BoltzTraP2 interpolated the bands from 108 k-points that symmetry leaves distinct, and misses further points near the edges by about 2 meV. The crystal's lattice planes lie up to 19.3 Å apart, so each k-point near a band edge was put on a line of 16 across the zone, at right angles to those planes. As a check, the sums were repeated with lines of half as many, and with a Fourier series that is smoother from one line to the next, each time with other random shifts. That changes the given tables of Seebeck coefficients and conductivities by 5% or less, with a coefficient's size taken as at least 86 μV/K and at most 500. Any that it changes by over 5%, or doesn't give, is null, as is an axis's coefficient wherever its conductivity is. So is any mass or power factor that rests on one, or itself changes by over 10%, or whose best doping isn't settled.", "The undoped values hang on the gap, and the coefficient above all on the assumption that electrons and holes have the same relaxation time. At 900 K they hold only for a perfect crystal, since a real one's defects can outnumber so few carriers. At 300 and 600 K so few carriers cross the gap that they aren't given.", "The highest power factor is sought among the dopings of 10¹⁷ to 10²¹ per cm³ that give the coefficient the carriers' own sign, and leave the Fermi level within 0.5 eV of the gap. At 300 K its coefficient is under 100 μV/K in size, so the carriers' own conduction of heat would leave a poor thermoelectric."]}, "run_times": {"this_property": ["r²SCAN single point (30 atoms, 32 k-points): 40 s on 4 vCPUs (AMD EPYC).", "r²SCAN single point (30 atoms, 54 k-points): 18 s on 16 vCPUs (AMD EPYC).", "r²SCAN single point with band energies, 2 runs (30 atoms, 32 k-points): 18 s (bands at 3 k-points) and 28 s (bands at 30 k-points) on 16 vCPUs (AMD EPYC).", "r²SCAN+SOC single point with band energies, 5 runs (30 atoms, 32 k-points): from 76 s (bands at 3 k-points) to 2.6 min (bands at 21 k-points) on 16 vCPUs (AMD EPYC), summing to 9.8 min.", "Gaussian-process model of a hybrid's correction to the bands, 3 runs: 1 to 2 s each on 4 vCPUs (AMD EPYC), summing to 4 s.", "HSE06+SOC single point with band energies, 5 runs (30 atoms, 9 k-points, light settings): from 11 min to 17 min (both of those: bands at 6 k-points) on 32 vCPUs, summing to 68 min.", "r²SCAN+SOC single point with band energies, 3 runs (30 atoms, 32 k-points): from 6.8 min (bands at 28 k-points) to 9.0 min (bands at 27 k-points) on 16 vCPUs (Intel Xeon), summing to 23 min.", "BoltzTraP2, band interpolation and Boltzmann transport, 3 runs (30 atoms, 48 bands): from 44 s (60 irreducible k-points) to 1.7 min (108 irreducible k-points) on 4 vCPUs (Intel Xeon), summing to 3.9 min.", "Together these used 46 vCPU-hours."]}}